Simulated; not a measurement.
{"material": "amorphous Zr₅₅Cu₃₀Al₁₀Ni₅", "nominal_atomic_percent": {"Al": 10.0, "Cu": 30.0, "Ni": 5.0, "Zr": 55.0}, "how_its_cells_were_made": "The learned potential PET-MAD-S 1.6 cooled 6 melts of about 100 atoms (starting temperature 2100 to 2300 K) at 23 to 26 K/ps, with its pressure corrected to DFT's, to 45% of their starting temperature, and then to 300 K in a few ps. VASP, in r²SCAN at one k-point, without spin, then relaxed each glass's atoms and volume at 0 K. So fast a quench leaves more disorder than a real glass has, and the composition may really crystallise or unmix.", "cell": "Number 3 of 6. One cell's values scatter about the glass's.", "atoms_in_the_cell": {"Al": 10, "Cu": 30, "Ni": 5, "Zr": 55}, "structure": {"method": "A learned potential's quench, relaxed in r²SCAN by VASP.", "cubic_cell_side_angstrom": 12.241, "positions_angstrom": {"Al": [[0.95, 9.71, 9.32], [9.04, 2.61, 2.85], [11.94, 11.76, 1.15], [2.46, 0.27, 6.34], [4.58, 6.4, 8.14], [3.4, 7.31, 0.8], [7.18, 11.27, 4.8], [7.94, 0.96, 0.98], [3.17, 2.04, 11.63], [2.13, 2.88, 2.13]], "Cu": [[2.71, 7.95, 7.77], [10.43, 0.83, 8.05], [4.61, 9.07, 6.77], [1.92, 2.0, 4.66], [6.75, 6.82, 4.15], [6.13, 8.99, 4.69], [9.28, 11.09, 5.92], [4.6, 0.13, 10.61], [1.27, 7.05, 5.83], [11.25, 2.63, 9.67], [2.14, 0.54, 1.41], [7.07, 1.02, 3.35], [6.73, 3.01, 1.91], [6.25, 5.88, 6.41], [4.43, 3.41, 1.17], [4.77, 8.5, 2.56], [7.6, 4.74, 10.39], [10.35, 3.14, 7.34], [3.74, 4.37, 9.7], [1.54, 3.04, 9.86], [3.83, 3.85, 3.63], [7.15, 6.6, 8.66], [6.14, 1.12, 8.97], [2.41, 5.59, 2.43], [5.12, 8.41, 9.24], [8.12, 4.05, 6.76], [6.27, 2.08, 6.59], [7.02, 4.96, 0.53], [3.62, 10.79, 1.93], [10.33, 1.34, 1.16]], "Ni": [[5.99, 10.65, 9.06], [9.39, 7.88, 8.41], [11.87, 10.79, 11.14], [11.79, 5.24, 6.69], [10.06, 7.51, 1.65]], "Zr": [[5.17, 5.69, 2.34], [3.52, 1.71, 8.68], [7.73, 8.76, 10.31], [11.61, 9.38, 2.78], [9.68, 11.81, 3.23], [9.39, 3.38, 12.08], [5.29, 11.92, 6.72], [5.39, 6.25, 11.07], [10.39, 10.21, 8.66], [2.46, 4.75, 12.04], [8.6, 2.48, 9.24], [3.98, 6.79, 5.2], [9.22, 6.39, 11.71], [6.61, 3.88, 4.5], [8.7, 1.58, 5.64], [10.09, 0.27, 10.89], [2.35, 7.43, 10.37], [0.33, 2.09, 12.03], [8.05, 11.88, 8.03], [1.96, 5.26, 7.93], [6.03, 3.94, 8.41], [11.94, 1.72, 3.22], [8.86, 6.6, 5.9], [6.64, 10.67, 2.02], [7.3, 8.97, 7.11], [10.46, 3.96, 4.87], [0.35, 6.87, 0.95], [2.05, 8.23, 3.38], [8.74, 5.59, 2.65], [9.49, 9.9, 0.58], [4.01, 10.43, 4.49], [11.71, 0.1, 5.84], [1.48, 9.75, 6.26], [0.68, 2.71, 7.22], [8.7, 8.83, 3.63], [5.02, 0.69, 1.09], [12.05, 7.42, 8.05], [11.59, 4.29, 1.92], [0.68, 0.27, 8.86], [3.48, 10.65, 8.67], [11.29, 8.28, 10.85], [7.04, 11.67, 11.13], [1.52, 9.57, 0.7], [12.1, 5.17, 10.51], [4.74, 9.59, 11.78], [10.83, 9.07, 5.8], [11.43, 6.68, 4.15], [2.12, 11.61, 11.24], [4.45, 1.23, 4.11], [7.03, 7.88, 0.99], [1.35, 4.59, 4.62], [3.89, 3.66, 6.27], [9.68, 5.41, 8.67], [1.4, 11.5, 3.64], [6.09, 2.67, 11.3]]}}, "density": {"method": "The volume that VASP's r²SCAN gave after the learned potential's quench.", "known_error": "Against 31 measured amorphous metals it was 3% high on average, and its root-mean-square error in a change was 9%.", "g_per_cm3": 6.78}, "resistivity": {"method": "Calculated by the Kubo–Greenwood formula, in r²SCAN without spin, by our plane-wave PAW DFT code, at 500 eV on a shifted 3×3×3 mesh. The formula's delta function is broadened to a half-width of 0.1 eV at 1/e of its height. The conductivity is averaged over the axes. The structure is VASP's relaxed one, with no thermal motion, so the temperature enters only by the Fermi function. Spin–orbit coupling, localisation beyond the cell, and a real sample's impurities, voids and surfaces are left out.", "known_error": "It narrowly missed our bar on 93 measured amorphous metals with under 40% of Mn, Fe and Co. It was about 10% low on average, and the root-mean-square error of the logarithm was 26% (32% among films), against 53% for one constant. By a split made afterwards, the 71 that are based on transition metals give 21% against 28%, with 83% of clearly different pairs in the right order, where our bar is 85%. All ten that measure over 300 µΩ cm came out at 0.4 to 0.7 of that. Only one of the 93 held nitrogen, and none was a boride or phosphide of an early transition metal.", "at_300_k_microohm_cm": 174.0, "at_other_broadenings_microohm_cm": {"0.05 eV": 179.0, "0.2 eV": 170.0, "0.4 eV": 164.0}, "notes_on_the_results": {"cautions": ["Among the checked alloys that were calculated at 100 to 200 µΩ cm, one constant did as well as this method (22%), so a small difference from another such alloy may not be real."]}}, "density_of_states": {"method": "Our sums over the same levels, in r²SCAN without spin, by our plane-wave PAW DFT code, each broadened by exp(−x²/s²) with s = 0.15 eV, and counting both spins.", "known_error": "It wasn't checked against measurements. A measured Sommerfeld coefficient is larger than the bare one, by the electrons' coupling to vibrations and spins.", "at_the_fermi_level_per_ev_and_atom": 0.83}, "run_times": ["r²SCAN ground state and Kubo–Greenwood sums in our DFT code (100 atoms): 322 s on 16 vCPUs (AMD EPYC)."]}